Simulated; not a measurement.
{"fragment": "O2", "formula": "O2", "covered_by": "O*, 23 in the cell, or 17.0 a nm²", "face": "Mo₃Si(110)", "about": "Part of a network of reactions for the thermal atomic layer deposition of Mo3Si on itself. The slab was cut from the crystal at rev-vdW-DF2's lattice (a = 4.891 Å), and is 6.7 Å thick, with its lowest 44% of atoms held and Si outermost. In rev-vdW-DF2 it had the lowest surface energy of 15 endings of 5 low-index faces that aren't polar, each in its smallest cell, at chemical potentials midway between those of the film's equilibria with its two neighbouring solids. In rev-vdW-DF2's tests of this slab with Cl, CO and an adatom, a finer k-mesh than the energies' moved an energy of adsorption by up to 0.008 eV (0.5%), a wider cell (where the site was the same) by 0.005 eV (0.3%), and more held layers by 0.05 eV (3.1%), where the percentages are of those energies' mean size.", "method": "Plane-wave PAW DFT in our DFT code. rev-vdW-DF2 made the structures and vibrations, from starts that learned potentials proposed, and r²SCAN+rVV10, optB88-vdW and RPBE are single points on those structures. optB88-vdW is close kin to rev-vdW-DF2, so their agreement shows little. RPBE has no dispersion, so it binds large fragments too weakly, to the slab and to each other. A star marks what is adsorbed. Energies are electronic, with no zero-point energy unless they say so. PET-MAD ran with D3 dispersion. The slab is Mo48Si24, with its lowest 32 atoms held, in a cell of 1.35 nm² by 22.5 Å, with a dipole correction. Its k-mesh is 2×2 shifted for structures and 3×3 shifted for energies, which are extrapolated from a Gaussian smearing of 0.2 eV. Each energy had a search for lower electronic states. rev-vdW-DF2's also tested for a magnet, and the other methods have spin only where it found one. In a bond or a structure the slab's atoms are marked (s) and the layer's (l), and z is from the slab's highest atom under the layer alone. Atoms count as bonded within 1.22 times the sum of their covalent radii plus 0.1 Å, and hollows of different stacking aren't told apart. Wavenumbers are with the slab held still, so by the reduced mass the stretch of a bond to one of its atoms is too low, by up to about half where that atom is much the lighter. The layer is held still too, so the stretch of a heavy atom's bond to one of its light atoms can be several times too low. The layer's copies are spectators, and whatever the equation names is added to them. Every structure has that same count, which stay whole on the slab but are arranged anew, and its energy is taken against the layer alone, as its own search arranged it, which needn't be the lowest way. What is added can squeeze the spectators into the rest of a small cell, which can cost more than on a wide face at this coverage. Only a metal atom that is added, bare or in a complex, may bond to spectators, and not if one of its ligands is their like. Any other bond to one counts as another species, and so as another step. Whether such a layer would form, or last at a process's temperature, isn't tested here.", "the_layer_alone_in_rev-vdW-DF2": {"copies_by_their_bonds": {"O to 2 Mo and 1 Si": 15, "O to 1 Mo and 1 Si": 3, "O to 2 Si": 2, "O to 1 Mo and 2 Si": 1, "O to 4 Mo and 1 Si": 1, "O to 3 Mo and 1 Si": 1}, "copies_under_a_slab_atom": 3, "it_rebuilds_the_face": "It moves atoms of the slab by up to about 1.2 Å."}, "known_errors": ["Against 9 binding energies of H, O and small molecules on Ru, Rh and Ir, derived from measurements, the mean absolute error was 0.33 eV (29% of the mean size) in rev-vdW-DF2, 0.49 (43%) in r²SCAN+rVV10, 0.33 (29%) in optB88-vdW and 0.29 (25%) in RPBE. In rev-vdW-DF2, all of them were too strong. RPBE's error is mostly that of NH₃ and two alkanes, which it binds too weakly or not at all. In rev-vdW-DF2, 7 differences between them of over 0.2 eV (0.61 on average) were 25% off, and 100% had the right sign. So rev-vdW-DF2 missed our pass mark (0.2 eV and 25%, with differences under 50% off and 85% right in sign). Trends between faces are barely tested. No measured case had a halogen, a precursor or a large ligand, or was on Mo or a compound.", "That check is of clean faces. Among spectators only two values were checked, water's binding among O on Ru and CO's barrier to burning among O on Rh (with 0.44 of a layer, against the measured 0.5), and the mean absolute error was 0.18 eV (20% of the mean size) in rev-vdW-DF2, 0.33 (37%) in r²SCAN+rVV10, 0.18 (21%) in optB88-vdW and 0.27 (30%) in RPBE. These are too few for a pass.", "A lower arrangement may exist. A fragment that is no step's reactant has seldom had such a start.", "Of 161 random states and tops on covered faces, a search twice as long from another seed found one lower by over 0.1 eV for 29 (18%), by 1.12 eV at most, and only a higher one for 25. It found one for 1 of the 2 that had none.", "In 14 random cases with no spin in the narrower cells, VASP's r²SCAN+rVV10 gave the saddles' heights over their two ends within 0.008 eV of this program's on average (1.0% of their mean size), and 0.04 eV at worst."], "search": "The learned potential PET-MAD relaxed 112 starts, and then 64 changes to the lowest. The starts brought the free molecule down onto the layer or into a hole in it, or took its poses from the clean face, so a lower form may lie behind a barrier. Some were set aside, as one of the slab's atoms left its site (32 starts); two spectators came within bonding distance (20 starts); it broke up (9 starts); a spectator rose out of contact with the slab (1 start). Another learned potential relaxed the lowest again. DFT relaxed 5 of the proposed structures.", "reaction": "O2(g) → O2*", "its_energy_eV": {"covered": {"r²SCAN+rVV10": -3.34, "optB88-vdW": -3.11, "RPBE": -2.5, "signs": "agree"}}, "in_rev-vdW-DF2": {"bonded": "O to 1 Si (×2)", "bonds_to_the_slab_Å": {"O1–Si(s)": [1.69], "O2–Si(s)": [1.64]}, "own_bonds_Å": {"O1–O2": 1.58}, "bader_charge_e": -1.55, "bader_charges_e": {"O1": -0.77, "O2": -0.79}, "work_function_eV": {"the_layer_alone": 5.89, "with_it": 6.44}, "to_the_nearest_spectators_Å": ["O1–O(l) 2.63", "O2–O(l) 2.64", "O1–O(l) 2.68"], "structure_Å": "O1 0.00 0.00 1.45; O2 0.65 -1.21 2.25; Si(s) 0.38 -1.43 0.64; O(l) -1.16 -1.90 0.07; O(l) 1.06 -3.09 0.43; O(l) 1.30 -0.95 -0.69"}, "notes": ["So that value says nothing of the layer's effect, and isn't given."], "doubts": ["Some of these results are doubtful; see the notes after them."], "notes_on_the_results": {"doubts": ["O2*, with the layer, moves an atom of the slab by about 1.79 Å, so it doesn't simply lie on the face as that was cut.", "In rev-vdW-DF2 1 of 5 starts of O2* didn't stay as they were. The lowest of those became 2 O*, 1.12 eV below the given state, which may be short-lived.", "On PET-MAD 27 of 112 starts of O2* broke up, so it may split where it reaches the slab, as most of those starts put it in a ready hole in the layer. Its state is only the lowest that stayed whole."]}, "run_times": ["a search for a fragment's layers with the learned potential PET-MAD (104 atoms): 3,660 s on 16 vCPUs (AMD EPYC).", "anneals by molecular dynamics, and relaxations with a learned potential, and not DFT (95 atoms): 125 s on one shared H100.", "relaxations with a learned potential, and not DFT, 2 runs (95 to 97 atoms): 2 to 3 s each on one shared H100.", "rev-vdW-DF2 relaxation of a slab in our DFT code, 10 runs (95 to 97 atoms): 80 to 314 s each on 16 vCPUs (AMD EPYC, Intel Xeon).", "rev-vdW-DF2 single point on a slab in our DFT code, with a search for lower electronic states, 5 runs (95 to 97 atoms): 39 to 656 s each on 16 vCPUs (AMD EPYC, Intel Xeon).", "a search for a fragment's poses with the learned potential PET-MAD (74 atoms): 225 s on 16 vCPUs (AMD EPYC).", "a search for a fragment's poses among spectators with the learned potential PET-MAD (97 atoms): 1,457 s on 16 vCPUs (Intel Xeon).", "r²SCAN+rVV10 single point on a slab in our DFT code, with a search for lower electronic states, 3 runs (95 to 97 atoms): 186 to 347 s each on 16 vCPUs (AMD EPYC).", "optB88-vdW single point on a slab in our DFT code, with a search for lower electronic states, 3 runs (95 to 97 atoms): 48 to 111 s each on 16 vCPUs (AMD EPYC, Intel Xeon).", "RPBE single point on a slab in our DFT code, with a search for lower electronic states, 3 runs (95 to 97 atoms): 51 to 222 s each on 16 vCPUs (AMD EPYC, Intel Xeon).", "rev-vdW-DF2 force constants of an adsorbate by finite differences in our DFT code (97 atoms): 234 s on 16 vCPUs (AMD EPYC)."]}